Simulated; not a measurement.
{"series": "Binding of L, with a charge of −1, to give Co(II) with 3 × L, at a net charge of −1", "what_changes": "the ligand L", "about": "These values are gathered from the members' own records, and the series may have further members that aren't given here. A pair of members is compared in the methods that have both. The methods disagree on it if two put it in opposite orders, each by more than any stated margin, and it's otherwise too close to tell if one is within that margin. Signs are counted likewise. A percentage is null where the mean size is within the margin. Agreement between methods doesn't show that they're right.", "quantities": [{"quantity": "log₁₀ K of binding, with 12 outer waters", "methods_and_checks": ["Single points in def2-TZVPD and SMD water, with any CCSD(T) in a local approximation (DLPNO) and near its basis limit, on B3LYP-D4's structures and vibrations of the lowest forms that a learned potential proposed, at 25 °C. Any CCSD(T) has ωB97M-V's outer waters. All methods share their arrangements, which scatter by about 6 kJ/mol a solute, so small differences between members may be chance. Against 553 binding constants that were measured, or follow from measured constants, ωB97M-V's values with 12 outer waters were 2.5 powers of ten off on average (50% of their mean size), with a mean error of +1.8. The other methods' average misses were: PBE0-D3(BJ) 3.3, r²SCAN-D4 2.9, CCSD(T) 2.5 (on 131). Between like-charged cases that differ only in the ion or the ligand, the 2741 changes were off by 67% of their measured mean size, and 92% of the 1754 of a power of ten or more had the right sign. Within one oxidation state, the 2708 changes were off by 67% of their measured mean size, and 92% of the 1736 of a power of ten or more had the right sign. The check of ωB97M-V, whose marks were 2 powers of ten, 50% and 85%, was missed."], "members": [{"member": "acetate, as C₂H₃O₂⁻", "note": "[Co(C₂H₃O₂)₂(H₂O)₄] + C₂H₃O₂⁻ ⇌ [Co(C₂H₃O₂)₃(H₂O)₃]⁻ + H₂O.", "ωB97M-V": 1.6, "PBE0-D3(BJ)": 1.7, "r²SCAN-D4": 1.4}, {"member": "chloride, as Cl⁻", "note": "[CoCl₂(H₂O)₄] + Cl⁻ ⇌ [CoCl₃(H₂O)₃]⁻ + H₂O.", "ωB97M-V": -3.2, "PBE0-D3(BJ)": -3.6, "r²SCAN-D4": -3.2}, {"member": "fluoride, as F⁻", "note": "[CoF₂(H₂O)₄] + F⁻ ⇌ [CoF₃(H₂O)₃]⁻ + H₂O.", "ωB97M-V": 2.4, "PBE0-D3(BJ)": 1.5, "r²SCAN-D4": 2.1}, {"member": "glycinate, as C₂H₄NO₂⁻", "note": "[Co(C₂H₄NO₂)₂(H₂O)₂] + C₂H₄NO₂⁻ ⇌ [Co(C₂H₄NO₂)₃]⁻ + 2 H₂O.", "ωB97M-V": 3.7, "PBE0-D3(BJ)": 3.8, "r²SCAN-D4": 2.7}, {"member": "nitrate, as NO₃⁻", "note": "[Co(NO₃)₂(H₂O)₃] + NO₃⁻ ⇌ [Co(NO₃)₃(H₂O)₃]⁻.", "ωB97M-V": 0.2, "PBE0-D3(BJ)": -0.5, "r²SCAN-D4": -0.2}, {"member": "peroxide, as HO₂⁻", "note": "[Co(HO₂)₂(H₂O)₃] + HO₂⁻ ⇌ [Co(HO₂)₃(H₂O)₃]⁻.", "ωB97M-V": 5.6, "PBE0-D3(BJ)": 3.4, "r²SCAN-D4": 4.2}, {"member": "phosphate, as H₂PO₄⁻", "note": "[Co(H₂PO₄)₂(H₂O)₄] + H₂PO₄⁻ ⇌ [Co(H₂PO₄)₃(H₂O)₃]⁻ + H₂O.", "ωB97M-V": -1.2, "PBE0-D3(BJ)": -1.3, "r²SCAN-D4": -2.4}], "agreement": {"margin": 0.5, "all methods": {"on_each_member's_sign": {"agree": 6, "disagree": 0, "too_close_to_tell": 1}, "on_each_pair's_order": {"agree": 19, "disagree": 0, "too_close_to_tell": 2}}, "PBE0-D3(BJ) against ωB97M-V": {"on_each_member's_sign": {"agree": 6, "disagree": 0, "too_close_to_tell": 1}, "on_each_pair's_order": {"agree": 19, "disagree": 0, "too_close_to_tell": 2}, "mean_difference": -0.586, "mean_absolute_difference_as_percent_of_the_mean_size": 25.1, "mean_absolute_difference_in_changes_between_members_as_percent_of_their_mean_size": 24.7}, "r²SCAN-D4 against ωB97M-V": {"on_each_member's_sign": {"agree": 6, "disagree": 0, "too_close_to_tell": 1}, "on_each_pair's_order": {"agree": 21, "disagree": 0}, "mean_difference": -0.643, "mean_absolute_difference_as_percent_of_the_mean_size": 25.1, "mean_absolute_difference_in_changes_between_members_as_percent_of_their_mean_size": 18.0}}}, {"quantity": "log₁₀ K of binding, with no outer waters", "methods_and_checks": ["Single points in def2-TZVPD and SMD water, with any CCSD(T) in a local approximation (DLPNO) and near its basis limit, on B3LYP-D4's structures and vibrations of the lowest forms that a learned potential proposed, at 25 °C. Each species' form was chosen by ωB97M-V, allowing for outer waters, and so needn't be its lowest without them, or in another method. Against 553 binding constants that were measured, or follow from measured constants, ωB97M-V's values with no outer waters were 9.3 powers of ten off on average (185% of their mean size), with a mean error of +9.3. The other methods' average misses were: PBE0-D3(BJ) 10.0, r²SCAN-D4 10.1, LC-ωPBE-D3(BJ) 10.4, CCSD(T) 9.1 (on 188). Between like-charged cases that differ only in the ion or the ligand, the 2741 changes were off by 121% of their measured mean size, and 93% of the 1754 of a power of ten or more had the right sign. Within one oxidation state, the 2708 changes were off by 120% of their measured mean size, and 93% of the 1736 of a power of ten or more had the right sign. The check of ωB97M-V, whose marks were 2 powers of ten, 50% and 85%, was missed."], "members": [{"member": "acetate, as C₂H₃O₂⁻", "note": "[Co(C₂H₃O₂)₂(H₂O)₄] + C₂H₃O₂⁻ ⇌ [Co(C₂H₃O₂)₃(H₂O)₃]⁻ + H₂O.", "ωB97M-V": 4.1, "PBE0-D3(BJ)": 4.5, "r²SCAN-D4": 5.1, "LC-ωPBE-D3(BJ)": 4.2}, {"member": "chloride, as Cl⁻", "note": "[CoCl₂(H₂O)₄] + Cl⁻ ⇌ [CoCl₃(H₂O)₃]⁻ + H₂O.", "ωB97M-V": 4.1, "PBE0-D3(BJ)": 4.8, "r²SCAN-D4": 4.8, "LC-ωPBE-D3(BJ)": 4.6}, {"member": "fluoride, as F⁻", "note": "[CoF₂(H₂O)₄] + F⁻ ⇌ [CoF₃(H₂O)₂]⁻ + 2 H₂O.", "ωB97M-V": 10.2, "PBE0-D3(BJ)": 11.3, "r²SCAN-D4": 11.4, "LC-ωPBE-D3(BJ)": 11.0}, {"member": "glycinate, as C₂H₄NO₂⁻", "note": "[Co(C₂H₄NO₂)₂(H₂O)₂] + C₂H₄NO₂⁻ ⇌ [Co(C₂H₄NO₂)₃]⁻ + 2 H₂O.", "ωB97M-V": 9.4, "PBE0-D3(BJ)": 9.8, "r²SCAN-D4": 9.5, "LC-ωPBE-D3(BJ)": 10.7}, {"member": "nitrate, as NO₃⁻", "note": "[Co(NO₃)₂(H₂O)₃] + NO₃⁻ ⇌ [Co(NO₃)₃(H₂O)₃]⁻.", "ωB97M-V": -0.6, "PBE0-D3(BJ)": -0.1, "r²SCAN-D4": -0.2, "LC-ωPBE-D3(BJ)": -1.3}, {"member": "peroxide, as HO₂⁻", "note": "[Co(HO₂)₂(H₂O)₃] + HO₂⁻ ⇌ [Co(HO₂)₃(H₂O)₃]⁻.", "ωB97M-V": 6.1, "PBE0-D3(BJ)": 4.8, "r²SCAN-D4": 6.4, "LC-ωPBE-D3(BJ)": 3.8}, {"member": "phosphate, as H₂PO₄⁻", "note": "[Co(H₂PO₄)₂(H₂O)₄] + H₂PO₄⁻ ⇌ [Co(H₂PO₄)₃(H₂O)₃]⁻ + H₂O.", "ωB97M-V": 4.2, "PBE0-D3(BJ)": 4.6, "r²SCAN-D4": 4.7, "LC-ωPBE-D3(BJ)": 4.6}], "agreement": {"margin": 0.5, "all methods": {"on_each_member's_sign": {"agree": 6, "disagree": 0, "too_close_to_tell": 1}, "on_each_pair's_order": {"agree": 14, "disagree": 2, "too_close_to_tell": 5}}, "PBE0-D3(BJ) against ωB97M-V": {"on_each_member's_sign": {"agree": 6, "disagree": 0, "too_close_to_tell": 1}, "on_each_pair's_order": {"agree": 15, "disagree": 0, "too_close_to_tell": 6}, "mean_difference": 0.314, "mean_absolute_difference_as_percent_of_the_mean_size": 12.4, "mean_absolute_difference_in_changes_between_members_as_percent_of_their_mean_size": 17.6}, "r²SCAN-D4 against ωB97M-V": {"on_each_member's_sign": {"agree": 6, "disagree": 0, "too_close_to_tell": 1}, "on_each_pair's_order": {"agree": 18, "disagree": 0, "too_close_to_tell": 3}, "mean_difference": 0.6, "mean_absolute_difference_as_percent_of_the_mean_size": 10.9, "mean_absolute_difference_in_changes_between_members_as_percent_of_their_mean_size": 11.1}, "LC-ωPBE-D3(BJ) against ωB97M-V": {"on_each_member's_sign": {"agree": 7, "disagree": 0}, "on_each_pair's_order": {"agree": 14, "disagree": 2, "too_close_to_tell": 5}, "mean_difference": 0.0143, "mean_absolute_difference_as_percent_of_the_mean_size": 15.8, "mean_absolute_difference_in_changes_between_members_as_percent_of_their_mean_size": 31.6}}}, {"quantity": "the product's shortest bond from the centre to that ligand, in Å", "methods_and_checks": ["B3LYP-D4 in C-PCM water, with no outer waters. Each species' form was chosen by ωB97M-V, allowing for outer waters, and so needn't be its lowest without them, or in another method."], "members": [{"member": "acetate, as C₂H₃O₂⁻", "note": "In [Co(C₂H₃O₂)₃(H₂O)₃]⁻.", "B3LYP-D4": 2.099}, {"member": "chloride, as Cl⁻", "note": "In [CoCl₃(H₂O)₃]⁻.", "B3LYP-D4": 2.418}, {"member": "fluoride, as F⁻", "note": "In [CoF₃(H₂O)₂]⁻.", "B3LYP-D4": 1.938}, {"member": "glycinate, as C₂H₄NO₂⁻", "note": "In [Co(C₂H₄NO₂)₃]⁻.", "B3LYP-D4": 2.124}, {"member": "nitrate, as NO₃⁻", "note": "In [Co(NO₃)₃(H₂O)₃]⁻.", "B3LYP-D4": 2.123}, {"member": "peroxide, as HO₂⁻", "note": "In [Co(HO₂)₃(H₂O)₃]⁻.", "B3LYP-D4": 1.986}, {"member": "phosphate, as H₂PO₄⁻", "note": "In [Co(H₂PO₄)₃(H₂O)₃]⁻.", "B3LYP-D4": 2.053}]}]}